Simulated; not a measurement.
{"formula": "MnPd3Ga2", "space_group": "P2/m", "property": "plasma frequency and Fermi velocity", "method": {"name": "r²SCAN", "program": "The DFT code and BoltzTraP2 26.3.1", "known_error": "In our tests on 28 metals, its plasma frequencies missed the measured ones by 13% in the median and were mostly too high, most of all in the magnets Fe and FeSn, at 1.7 and 2.6 times the measured."}, "notes": ["BoltzTraP2 interpolated the bands from 3372 irreducible k-points. The sums over the Fermi surface are at 300 K, without spin–orbit coupling. The plasma frequency is Drude's, unscreened. All electrons are taken to have one mean free path λ, which isn't calculated. Correlations that make electrons heavier are left out.", "These are the figures of the magnetic order that is given, and can change much with that order.", "The remaining notes are on the crystal's structure and ground state.", "r²SCAN can give a metal moments that are too large, or that the real one lacks, and can choose the wrong order."], "structure": {"cell": {"a": 4.416, "b": 6.017, "c": 6.858, "beta": 105.77}, "sites": [["Mn", "2m", 0.1441, 0, 0.341], ["Pd", "2i", 0, 0.2568, 0], ["Pd", "4o", 0.3694, 0.2567, 0.679], ["Ga", "1d", 0.5, 0, 0], ["Ga", "1e", 0.5, 0.5, 0], ["Ga", "2n", 0.1444, 0.5, 0.3417]], "relaxed_in": "r²SCAN", "starting_structure": "a calculated one from the Alexandria database"}, "values": {"plasma_frequency_eV": 4.05, "rms_fermi_velocity_1e5_m_per_s": 5.5, "resistivity_times_mean_free_path_1e-16_ohm_m2": 17.4, "lowest_plasma_frequency_eV": 3.49, "highest_plasma_frequency_eV": 4.36, "resistivity_times_mean_free_path_along_best_axis_1e-16_ohm_m2": 15.0, "resistivity_times_mean_free_path_along_worst_axis_1e-16_ohm_m2": 22.4}, "ground_state": {"method": "r²SCAN", "program": "dft", "energy_above_hull_meV_per_atom": 45, "magnetic_order": "antiferromagnetic"}, "notes_on_the_results": {"notes": ["The plasma frequency is 4.36 eV along b, 4.24 at 5° from c and 3.49 at 5° from the normal to the bc plane, with a root mean square of 4.05. On their own k-mesh, these sums have 0.30 states per eV and atom at the Fermi level.", "The resistivity times λ is 15.0 × 10⁻¹⁶ Ω m² along b, 16.4 at 4° from c and 22.4 at 4° from the normal to the bc plane, with a harmonic mean of 17.4."]}, "run_times": {"this_property": ["r²SCAN single point with band energies, 30 runs (24 atoms, 270 k-points, spin-polarised): from 80 s (bands at 74 k-points) to 3.3 min (bands at 160 k-points) on 16 vCPUs, summing to 71 min.", "BoltzTraP2, band interpolation and Boltzmann transport, 4 runs (24 atoms): from 4 s (16 bands, 74 irreducible k-points) to 14 s (18 bands, 1,256 irreducible k-points) on 4 vCPUs (AMD EPYC), summing to 29 s.", "BoltzTraP2, band interpolation and Boltzmann transport (24 atoms, 18 bands, 3,372 irreducible k-points): 1.9 min on 32 vCPUs (AMD EPYC).", "Together these used 20 vCPU-hours."]}}